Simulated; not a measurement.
{"formula": "Pd2CuAl3", "space_group": "P-3m1", "property": "Bader charges", "method": {"name": "r²SCAN, with Bader's analysis of the density", "program": "our DFT code", "known_error": "In our tests on over 100 crystals, our DFT code's and VASP's mean charges of an element differed by 0.01 e in the median, and by about 0.3 e at most, in perchlorates, where our DFT code's match a calculation with all the electrons."}, "notes": ["A Bader charge is not an oxidation state: in a salt it's usually smaller, and in an alloy it also counts how the atoms share the space.", "Our own script averages the atoms' charges, and gives any maximum of the density on a bond between two like atoms of a non-metal or metalloid to those atoms.", "Electrons between the atoms, as in an electride, count as an atom's unless the density has a maximum there."], "structure": {"cell": {"a": 4.271, "c": 5.24}, "sites": [["Pd", "2d", "1/3", "2/3", 0.3327], ["Cu", "1a", 0, 0, 0], ["Al", "1b", 0, 0, 0.5], ["Al", "2d", "1/3", "2/3", 0.8385]], "relaxed_in": "r²SCAN", "starting_structure": "a calculated one from the Alexandria database"}, "values": {"mean_charges_e": {"Pd": -2.14, "Cu": -0.94, "Al": 1.74}, "mean_basin_volumes_Å3": {"Pd": 22.9, "Cu": 16.1, "Al": 6.9}}, "ground_state": {"method": "r²SCAN", "program": "our DFT code", "energy_above_hull_meV_per_atom": 15, "magnetic_order": "none"}, "run_times": {"this_property": ["Our DFT code, r²SCAN single point with Bader charges (6 atoms, 1,152 k-points): 22 s on 4 vCPUs (AMD EPYC)."]}}